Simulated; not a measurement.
{"formula": "Ag2ZnSiTe4", "space_group": "I-4", "property": "point defect", "of": {"defect": "Zn on Ag's site", "site": ["Ag", "2a", 0, 0, 0]}, "method": {"name": "HSE06 supercell at one k-point, with the atoms held where r²SCAN+rVV10 left them after a search in PBEsol, and corrected for its size", "program": "VASP 6.6.1, with our DFT code for the band gap and the permittivities, and pydefect 0.10.1 for the correction", "known_error": "This sort of defect wasn't checked systematically, but donors' levels deeper than 0.1 eV were 0.3 eV from measured ones on average, and anion vacancies' 0.5 eV."}, "notes": ["Charges from +1 to −1 were calculated, in a supercell of 48 atoms whose images lie 11.6 Å apart. There, at one mean-value k-point, away from Γ, VASP relaxed eleven defect structures with PBEsol, and then, with r²SCAN+rVV10, the best at each charge that the defect held. A relaxation stops, often at its first step in the second functional, once it is predicted to gain under 4 meV more in the first or 8 meV in the second, and that gain is counted. One that runs out of steps may have up to 50 meV left. The size correction (after Kumagai and Oba) uses a static permittivity of 11.1 to 11.2 by axis. Of two sites it is on the one that is lowest at a charge of +1, by 0.13 eV in PBEsol. Its other charges were started only there, and on another site its levels may differ.", "The remaining notes are on the crystal's structure and ground state.", "r²SCAN+rVV10 puts Cu's and Ag's filled d levels too high, so such a compound's gap is typically 0.6 to 1.1 eV too narrow, and can close.", "With spin–orbit coupling a gap in r²SCAN+rVV10 is usually too narrow, so it needn't be nearer the real one than the gap without."], "caution": "Some of these results are doubtful; see the notes after them.", "values": {"host_band_gap_eV": 1.56, "stable_charges": [1, 0], "further_charges_may_be_stable": true, "transition_levels": [{"charges": "+1/0", "above_valence_band_eV": null, "below_conduction_band_eV": null}]}, "structure": {"cell": {"a": 6.303, "c": 11.82}, "sites": [["Ag", "2a", 0, 0, 0], ["Ag", "2c", 0, 0.5, 0.25], ["Zn", "2b", 0, 0, 0.5], ["Si", "2d", 0, 0.5, 0.75], ["Te", "8g", 0.2242, 0.2593, 0.627]], "relaxed_in": "r²SCAN+rVV10", "starting_structure": "a calculated one, made by putting other elements into a structure from the Materials Project or the Crystallography Open Database and relaxing it with the learned potential PET-OMat"}, "ground_state": {"method": "r²SCAN+rVV10", "program": "our DFT code", "energy_above_hull_meV_per_atom": 0, "magnetic_order": "none"}, "notes_on_the_results": {"notes": ["VASP then ran HSE06 on three of the defect's structures and on the perfect cell, with the atoms held. Those are the states that were stable in r²SCAN or might become so, and the hybrid hasn't tested any other charge. The valence-band top is the perfect cell's highest level, moved by r²SCAN's step from its k-point to the true top, and the gap of 1.6 eV is HSE06's by our DFT code. These values leave out spin–orbit coupling, which narrows the ground state's gap by 0.18 eV.", "As the Fermi level rises through the gap, the defect's charge goes from +1 to 0. (+1/0) isn't settled: at a charge of 0, the search for a trapped electron found only one that has at most a quarter of its orbital on any one atom, and whose depth this method can't give. It isn't known whether the defect can turn negative.", "Counting from the valence-band top, the study from r²SCAN+rVV10's energies, in the same gap, has (+1/0) not settled.", "At a charge of +1, it has 4 Te at 2.68 Å, where Ag had 4 Te at 2.75 Å.", "These further numbers aren't settled. By HSE06's own states, at +1, 0 and −1, (+1/0) lies 0.06 eV inside the conduction band. The energy of an electron in a wide orbital depends on the cell. At its one k-point, the perfect crystal's lowest empty level lies 0.43 eV above the conduction-band bottom, and the electron gains up to 0.09 eV by exchange with itself.", "Places off the site weren't searched at a charge of +1, and so small an ion may lie lower at one. Only the nearest neighbours are listed, so longer bonds may be left out."]}, "run_times": {"this_property": ["Our DFT code, r²SCAN single point, 2 runs (8 atoms): 7 s (36 k-points) and 16 s (200 k-points) on 4 vCPUs (Intel Xeon).", "Our DFT code, r²SCAN single point with band energies, 3 runs (8 atoms): from 10 s (75 k-points, bands at 4 k-points) to 23 s (36 k-points, bands at 62 k-points) on 4 vCPUs (Intel Xeon), summing to 44 s.", "Our DFT code, HSE06 single point with band energies (8 atoms, 75 k-points, bands at 4 k-points): 75 s on 16 vCPUs (Intel Xeon).", "Our DFT code, r²SCAN DFPT Γ-point phonons, permittivity and Born charges with their ground state (8 atoms, 5×5×5 k-mesh, 6×6×6 k-mesh for the field's response in a reduced basis): 12 min on 16 vCPUs (Intel Xeon).", "pydefect, finite-size charge corrections, 18 runs: 1 to 5 s each on 4 vCPUs, summing to 40 s.", "Its runs, timed or not, include those on the perfect crystal, and the semilocal search for the defect's structures."]}}